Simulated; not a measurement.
{"formula": "CuO", "space_group": "P4_2/mmc", "property": "the optical frequencies, with the atoms that move in each", "method": {"name": "lattice dynamics at Γ, starting from the crystal as relaxed in BEEF-vdW", "program": "VASP 6.6.1", "run_in": "BEEF-vdW", "as_run": ["VASP calculated the vibrations at Γ from displacements in BEEF-vdW, for the relaxed crystal."], "in_general": "The harmonic frequencies at the zone centre of the primitive cell are calculated in the ground state's own method and magnetic order, for a metal or an insulator. They leave out the longitudinal shift, anharmonicity and the rest of the zone, so they can't show that a crystal is stable. Against 15 or more crystals' measurements, r²SCAN's and HSE06's highest frequency was typically 2 or 3% off, more if soft. Our DFT code gives the force constants, or VASP the forces on displaced atoms, from which our own scripts take them. The scripts impose the crystal's symmetry and the acoustic sum rule, and find the modes."}, "notes": ["VASP calculated the vibrations at Γ from displacements in BEEF-vdW, for the relaxed crystal."], "values": {"lowest_optical_vibration_at_Γ_in_cm⁻¹": 170, "highest_vibration_at_Γ_without_the_longitudinal_shift_in_cm⁻¹": 500}, "structure": {"cell": {"a": 2.971, "c": 5.197}, "sites": [["Cu", "2c", 0, 0.5, 0], ["O", "2e", 0, 0, 0.25]], "relaxed_in": "BEEF-vdW", "starting_structure": "a measured one from the Crystallography Open Database"}, "notes_on_the_results": {"notes": ["Optical vibrations at Γ in cm⁻¹, each with the element that has the largest share of its kinetic energy: 170 (×2, 95% Cu), 274 (×2, 100% O), 274 (100% Cu), 434 (×2, 75% O), 462 (80% O), 500 (100% O).", "Each element's frequency in cm⁻¹, if one of its atoms moved in every primitive cell, all in step, with the other atoms held, as a root mean square over sites and directions: Cu 211 and O 378. That leaves out the forces between an atom and its own copies, the nearest 3.0 Å away, so an atom that moved alone could be far faster. The root mean square of all the frequencies at Γ, with the three acoustic ones as zero, is 306 cm⁻¹."]}, "run_times": {"this_calculation": ["VASP, BEEF-vdW forces in one displaced cell for Γ phonons, 12 runs (4 atoms, 4,356 k-points): 2.7 to 10 min each on 16 vCPUs (AMD EPYC), summing to 65 min."]}}